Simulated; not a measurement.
{"material": "amorphous La₆₆Al₃₄ oxynitride with 16% N", "nominal_atomic_percent": {"Al": 14.23, "La": 27.63, "N": 9.3, "O": 48.84}, "how_its_cells_were_made": "The learned potential PET-MAD-S 1.6 cooled 6 melts of about 98 atoms (starting temperature 3600 to 4100 K) at 79 to 91 K/ps, with its pressure corrected to DFT's, to 45% of their starting temperature, and then to 300 K in a few ps. VASP, in r²SCAN+rVV10 without spin, then relaxed each glass's atoms and volume at 0 K. Springs kept the hot anions from pairing. So fast a quench leaves more disorder than a real glass has, and the composition may really crystallise or unmix.", "cells": 6, "density": {"method": "The volume that VASP's r²SCAN+rVV10 gave after the learned potential's quench.", "known_error": "It was 4% from the measured density (root mean square) in 45 oxide glasses and dense films.", "g_per_cm3": 5.49}, "thermal_conductivity": {"method": "Calculated by the harmonic theory of Allen and Feldman, in r²SCAN+rVV10 without spin, by our plane-wave PAW DFT code. That relaxed each cell's atoms again at its volume, to 0.003 eV/Å, and found its force constants by perturbation theory, at 500 eV and Γ. They were interpolated to 4×4×4 wavevectors, with the long-ranged forces of the Born charges. A mode's diffusivity sums its couplings to the others by the heat flux, and we gave that sum's delta function a Gaussian's standard deviation of 0.94 to 0.98 meV, which is four spacings of the lower half of the modes. The modes have Bose–Einstein statistics, and the structure is frozen at every temperature. Anharmonicity, the long free paths of sound waves, any electrons' heat and a film's interfaces are left out.", "known_error": "It usually reads low, and it failed its check on films. For about 55 bulk oxide glasses at room temperature, it gave a median 0.8 of the measured value, and 0.65 to 1.1 for eight in ten. About a quarter of those were measured as diffusivities, which we multiplied by our own heat capacities. For 19 oxide and nitride films the median was 0.8 too, but that range was 0.5 to 1.6, and it predicted the changes between one laboratory's films no better than assuming none. In–Zn and In–Ga–Zn oxides read 0.45 to 0.75, and no oxide of Hf or Zr could be checked. Other temperatures are nearly unchecked, and the cold values can be much lower still, as Si₃N₄'s was at 100 K.", "numerical_tests": "In tests on three to fourteen oxide cells each, other k-points, a higher cutoff or HSE06 moved the value at 300 K by under 2%. Twice the atoms moved Al₂O₃'s by 2%, and SiO₂'s by −1 ± 8%. VASP's force constants, with our own sum, agreed within 3% in two cells.", "at_300_k_w_per_m_k": 0.728, "its_standard_error_over_the_cells": 0.01, "by_cell_at_300_k_w_per_m_k": {"1": 0.753, "2": 0.72, "3": 0.715, "4": 0.691, "5": 0.736, "6": 0.754}, "thermal_diffusivity_at_300_k_mm2_per_s": 0.347, "by_temperature_w_per_m_k": {"100 K": 0.395, "150 K": 0.531, "200 K": 0.624, "250 K": 0.686, "300 K": 0.728, "400 K": 0.779, "500 K": 0.807, "600 K": 0.823}}, "minimum_thermal_conductivity": {"method": "Cahill and Pohl's formula, for comparison, with the speeds of sound from Voigt's averages of VASP's r²SCAN+rVV10 elastic constants. For those a learned potential proposed how the ions follow a strain.", "known_error": "For about 75 oxides and nitrides, the value at 300 K was a median 1.0 times the measured one, and 0.7 to 1.6 for eight in ten. Such cells' Young's moduli average about a fifth under the measured ones, so the speeds are probably a tenth low.", "longitudinal_and_transverse_speeds_km_per_s": [4.94, 2.5], "at_300_k_w_per_m_k": 0.81, "at_high_temperature_w_per_m_k": 0.89}, "thermodynamics": {"method": "Our harmonic sums over the same r²SCAN+rVV10 modes of our DFT code, at constant volume.", "known_error": "They weren't checked against measurements. They leave out anharmonicity, expansion, the glass transition and the configurational entropy.", "heat_capacity_j_per_g_k": {"100 K": 0.179, "150 K": 0.256, "200 K": 0.312, "250 K": 0.352, "300 K": 0.382, "400 K": 0.419, "500 K": 0.44, "600 K": 0.453}, "vibrational_entropy_at_300_k_j_per_k_and_mole_of_atoms": 22.7, "zero_point_energy_mev_per_atom": 62.1}, "vibrations": {"method": "Our sums over the same harmonic r²SCAN+rVV10 modes and Allen–Feldman diffusivities of our DFT code, with the cells pooled. A participation ratio is 1 where all atoms share a mode's energy equally.", "known_error": "They weren't checked against measurements. In four cells of various glasses, VASP's wavenumbers agreed within about 5 cm⁻¹ (root mean square). So small a cell describes the lowest band poorly, and overstates a localised mode's participation ratio.", "columns": ["per cent of the modes", "their mean diffusivity in mm²/s", "per cent of the conductivity at 300 K", "their mean participation ratio at Γ", "per cent of the infrared intensity at Γ, by the Born charges of every cell"], "by_wavenumber_per_cm": {"0 to 50": [2.7, 0.721, 7.1, 0.16, 0.3], "50 to 100": [10.2, 0.483, 17.9, 0.23, 1.6], "100 to 150": [11.4, 0.384, 15.5, 0.28, 4.2], "150 to 200": [9.6, 0.313, 10.4, 0.38, 10.0], "200 to 250": [9.0, 0.283, 8.5, 0.42, 12.2], "250 to 300": [8.9, 0.309, 8.8, 0.36, 11.3], "300 to 350": [8.1, 0.335, 8.2, 0.36, 9.3], "350 to 400": [7.1, 0.367, 7.3, 0.37, 8.5], "400 to 450": [5.9, 0.369, 5.7, 0.38, 6.5], "450 to 500": [4.6, 0.36, 4.1, 0.34, 4.3], "500 to 550": [4.2, 0.254, 2.4, 0.26, 3.2], "550 to 600": [2.9, 0.159, 0.9, 0.2, 3.0], "600 to 650": [3.0, 0.142, 0.8, 0.13, 5.7], "650 to 700": [3.5, 0.141, 0.8, 0.14, 4.9], "700 to 750": [3.6, 0.139, 0.7, 0.13, 6.4], "750 to 800": [2.6, 0.173, 0.6, 0.1, 4.3], "800 to 850": [1.7, 0.106, 0.2, 0.06, 2.5], "850 to 900": [0.6, 0.068, 0.0, 0.03, 1.2], "900 to 950": [0.3, 0.015, 0.0, 0.02, 0.5]}}, "dielectric_response": {"method": "Perturbation theory in r²SCAN+rVV10 by our DFT code, on a shifted 2×2×2 mesh, with the ions' part from the harmonic modes at Γ. One soft mode can dominate that part in a cell, so these are medians over every cell.", "known_error": "These weren't themselves checked against measurements. In 356 oxide cells both constants were a median 2% above those of a method in VASP, whose static constant erred by about 25% against measured oxides. That one was 1.6 to 1.8 times too high for five of nine films with much La or Zr, and only 0.4 to 0.6 of the four highest measured constants, those of Nb₂O₅, SrTa₂O₆, LaLuO₃ and a bismuth borate.", "electronic_dielectric_constant": 4.25, "static_dielectric_constant": 21.7, "mean_born_charges_e": {"Al": 2.54, "La": 4.01, "N": -2.77, "O": -2.47}}, "run_times": ["r²SCAN+rVV10 relaxation, perturbation theory with a field and Allen–Feldman sums in our DFT code, 6 runs (98 to 100 atoms): 525 to 634 s each on 16 vCPUs (AMD EPYC)."]}